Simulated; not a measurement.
{"formula": "Ba5Se4S", "space_group": "Immm", "property": "effective masses", "method": {"name": "r²SCAN+rVV10 without spin–orbit coupling or phonons, as the bare bands' conductivity masses, averaged over each edge's carriers at 300 K", "program": "The DFT code and BoltzTraP2 26.3.1", "known_error": "In our tests against HSE06 with spin–orbit coupling, r²SCAN's mean masses were 8% off for the electrons of 12 semiconductors and 13% off for the holes of nine, which were mostly too light."}, "notes": ["A carrier's mass is the harmonic mean over directions.", "The distance to the next band is the least at one k-point, among the states within 0.1 eV of the edge.", "Coordinates of k are in the reciprocal axes of the conventional cell.", "The remaining notes are on the crystal's structure and ground state.", "The gap in r²SCAN+rVV10 is typically 20 to 30% too narrow, by our tests."], "values": {"electron_mass_mₑ": 0.44, "electron_masses_by_direction_mₑ": {"along b": 0.41, "along a": 0.43, "along c": 0.47}, "electron_density_of_states_mass_mₑ": 1.0, "effective_density_of_conduction_states_at_300_K_per_cm3": 2.6e+19, "conduction_bottom_at": "zone-boundary point k = (0.5, 0, 0.5)", "distance_to_the_next_conduction_band_eV": 0.04, "hole_mass_mₑ": 0.86, "hole_masses_by_direction_mₑ": {"along b": 0.64, "along c": 1.0, "along a": 1.1}, "hole_density_of_states_mass_mₑ": 2.2, "effective_density_of_valence_states_at_300_K_per_cm3": 8e+19, "valence_top_at": "Γ", "distance_to_the_next_valence_band_eV": 0.0}, "structure": {"cell": {"a": 4.64, "b": 6.57, "c": 23.216}, "sites": [["Ba", "2a", 0, 0, 0], ["Ba", "4i", 0, 0, 0.2007], ["Ba", "4i", 0, 0, 0.4036], ["Se", "4j", 0.5, 0, 0.0996], ["Se", "4j", 0.5, 0, 0.3016], ["S", "2d", 0.5, 0, 0.5]], "relaxed_in": "r²SCAN+rVV10", "starting_structure": "a calculated one from the Alexandria database"}, "ground_state": {"method": "r²SCAN+rVV10", "program": "dft", "energy_above_hull_meV_per_atom": 4, "magnetic_order": "none"}, "notes_on_the_results": {"notes": ["Two bands meet at the valence top."]}, "run_times": {"this_property": ["r²SCAN+rVV10 single point with band energies, 6 runs (10 atoms, 25 k-points): from 8 s (bands at 40 k-points) to 25 s (bands at 320 k-points) on 16 vCPUs (AMD EPYC), summing to 1.8 min.", "BoltzTraP2, band interpolation and Boltzmann transport (10 atoms, 8 bands, 549 irreducible k-points): 27 s on 4 vCPUs (Intel Xeon).", "Together these used 31 vCPU-minutes."]}}